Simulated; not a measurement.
{"material": "V(110) on HfN(001) (rock salt structure)", "family": "metal films on conducting carbides and nitrides", "design": {"metal": "V(110)", "substrate": "HfN(001)"}, "interface": "V(110) on HfN(001) (rock salt structure)", "metal_structure": "bcc", "model": "A clean film on a clean face, at 0 K. It is strained to a common cell with at least six of its atoms to a layer, and never to a smaller one or a multiple of that, even where the two lattices match, so it usually meets the face at many different sites. The work of adhesion is the work to part them, or twice the metal's surface energy if that is less. The contact angle follows from it by the Young–Dupré equation.", "method": "r²SCAN+rVV10 with PAW at 450 eV, in the DFT code. The learned potential PET-MAD searched for the face's reconstruction and the film's placing, and DFT relaxed the lowest that it found, with the ceramic's lower half held and the film's outer layers rigid. There is no dipole correction. Each material's crystal and surface energy, and an insulator's band edges, were calculated once beforehand, and aren't among this design's timed runs.", "check_against_measurements": {"summary": "The work of adhesion was compared with published wetting, mostly read at second hand (Samsonov 1980, Xiao 1996, Nicholas 1998, Frage 2002, and others). Nearly all is of liquid drops, whose works were divided by 0.78, the median ratio of the liquids' measured tensions to the calculated surface energies. Only six pairs on these crystals were scored, too few for a verdict. Changes between Ag, Cu, Co and Ni on TiN were 0.89 J/m² off, against 1.68 for predicting none. The one change of substrate was 2.7 J/m² off, against a single doubtful angle for Co on ZrN, so the least change is supported only for a change of metal. On TiN and TiC, Ag, Cu, Co and Sn came out 0.5 to 1.2 J/m² too high. Pairs that reacted in the laboratory or were disputed were left out, though some are allowed here, such as Co on TiC. The angle was not scored, and the height is unchecked. Those six are all on the rock salt structure. Two that were found later, Cu on Mo₂C and Ag on Ti₂SnC, were missed by 0.1 and 0.2 J/m². The second was calculated to wet fully, so its value is just twice silver's surface energy. The other structures are unchecked, as are films of Sb, Bi and compounds.", "properties": {"work of adhesion": {"bar": "missed, with an error in a change of 1.30 J/m² where at most 0.45 was allowed, on 4 independent changes where 8 were needed", "least_change_taken_as_resolved": "1.5 J/m²"}}}, "caution": "Some of these results are doubtful; see the notes after them.", "work_of_adhesion_J_per_m2": 3.91, "work_to_part_J_per_m2": 3.91, "work_to_part_before_sides_relax_J_per_m2": 5.89, "work_to_part_by_PET_MAD_J_per_m2": 2.8, "given_back_as_sides_relax_J_per_m2": {"film": 1.55, "ceramic": 0.42}, "contact_angle_degrees": 70, "metal_surface_energy_J_per_m2": 2.92, "ceramic_surface_energy_mean_of_both_faces_J_per_m2": 2.04, "first_layer_above_highest_ceramic_atom_angstrom": 2.23, "first_layer_to_nearest_ceramic_atom": {"V–N": {"least_angstrom": 2.05, "mean_angstrom": 2.71, "film_atoms": 10, "film_atoms_near_the_least": 6, "near_means_within_angstrom": 0.35}, "V–Hf": {"least_angstrom": 2.71, "mean_angstrom": 2.82, "film_atoms": 10, "film_atoms_near_the_least": 10, "near_means_within_angstrom": 0.35}}, "in_the_top_angstrom_of_a_cell_of_the_bare_face": "1 N and 1 Hf", "area_angstrom2": 61.2, "film_principal_strains": [0.0178, -0.0404], "angle_as_laid_between_film_shortest_in_plane_bond_and_face_shortest_repeat_degrees": 7.1, "k_mesh": [4, 3, 1], "structure_relaxed_by_PET_MAD": {"cell_angstrom": [[3.193, 6.385, 0.0], [-6.385, 6.385, 0.0], [0.0, 0.0, 26.821]], "elements": ["N", "N", "N", "N", "N", "N", "Hf", "Hf", "Hf", "Hf", "Hf", "Hf", "N", "N", "N", "N", "N", "N", "Hf", "Hf", "Hf", "Hf", "Hf", "Hf", "N", "N", "N", "N", "N", "N", "Hf", "Hf", "Hf", "Hf", "Hf", "Hf", "N", "N", "N", "N", "N", "N", "Hf", "Hf", "Hf", "Hf", "Hf", "Hf", "V", "V", "V", "V", "V", "V", "V", "V", "V", "V", "V", "V", "V", "V", "V", "V", "V", "V", "V", "V", "V", "V", "V", "V", "V", "V", "V", "V", "V", "V", "V", "V", "V", "V", "V", "V", "V", "V", "V", "V"], "positions_angstrom": [[-1.596, 4.788, 5.5], [-1.596, 7.981, 5.5], [-1.596, 11.174, 5.5], [-4.789, 7.981, 5.5], [1.596, 4.788, 5.5], [1.596, 7.981, 5.5], [0.0, 9.578, 5.663], [-3.192, 6.385, 5.663], [-3.192, 9.578, 5.663], [-3.192, 12.77, 5.663], [0.0, 3.192, 5.663], [0.0, 6.385, 5.663], [-3.193, 3.193, 7.816], [-3.193, 6.385, 7.816], [-3.193, 9.578, 7.816], [0.0, 0.0, 7.816], [-0.0, 3.193, 7.816], [-0.0, 6.385, 7.816], [-1.596, 4.789, 7.816], [-1.596, 7.982, 7.816], [-4.789, 4.789, 7.816], [-4.789, 7.982, 7.816], [1.596, 4.789, 7.816], [-1.596, 1.596, 7.816], [-1.595, 4.792, 10.096], [-1.588, 7.99, 10.174], [-4.784, 4.795, 10.158], [-4.785, 7.982, 10.152], [1.6, 4.785, 10.121], [-1.598, 1.596, 10.137], [-3.202, 3.195, 10.068], [-3.193, 6.406, 10.074], [-3.182, 9.575, 10.082], [0.002, -0.005, 10.068], [0.004, 3.18, 10.061], [-0.001, 6.394, 10.062], [0.028, 9.623, 12.334], [-3.173, 6.415, 12.3], [-3.191, 9.576, 12.331], [3.176, 6.38, 12.316], [-0.007, 3.159, 12.284], [-0.006, 6.367, 12.286], [-1.577, 4.797, 12.327], [-1.524, 8.01, 12.544], [-1.6, 11.178, 12.476], [-4.807, 7.983, 12.465], [1.582, 4.777, 12.396], [1.581, 7.969, 12.44], [-3.254, 16.017, 14.399], [-3.345, 12.727, 14.413], [-3.431, 9.709, 14.415], [-1.562, 14.22, 15.279], [-5.967, 16.36, 14.488], [-5.407, 14.109, 15.149], [-6.498, 12.301, 14.406], [-1.584, 11.224, 15.219], [-8.037, 14.687, 15.294], [-6.206, 19.136, 14.35], [-2.079, 15.941, 16.999], [-2.398, 13.137, 17.193], [-2.746, 10.593, 17.102], [-3.064, 8.141, 17.177], [-4.29, 17.193, 16.83], [-4.389, 14.679, 17.085], [-4.903, 12.006, 16.804], [-6.479, 18.424, 17.009], [-6.773, 15.836, 17.114], [-7.06, 13.24, 17.091], [-3.302, 15.198, 19.217], [-3.621, 12.644, 19.217], [-3.94, 10.09, 19.217], [-1.067, 13.922, 19.217], [-5.537, 16.476, 19.217], [-5.856, 13.922, 19.217], [-6.175, 11.367, 19.217], [-1.386, 11.367, 19.217], [-8.091, 15.198, 19.217], [-5.218, 19.03, 19.217], [-2.025, 15.837, 21.321], [-2.344, 13.283, 21.321], [-2.664, 10.729, 21.321], [-2.983, 8.175, 21.321], [-4.26, 17.114, 21.321], [-4.579, 14.56, 21.321], [-4.898, 12.006, 21.321], [-6.495, 18.391, 21.321], [-6.814, 15.837, 21.321], [-7.133, 13.283, 21.321]]}, "structure_relaxed_by_DFT": {"cell_angstrom": [[3.193, 6.385, 0.0], [-6.385, 6.385, 0.0], [0.0, 0.0, 26.821]], "elements": ["N", "N", "N", "N", "N", "N", "Hf", "Hf", "Hf", "Hf", "Hf", "Hf", "N", "N", "N", "N", "N", "N", "Hf", "Hf", "Hf", "Hf", "Hf", "Hf", "N", "N", "N", "N", "N", "N", "Hf", "Hf", "Hf", "Hf", "Hf", "Hf", "N", "N", "N", "N", "N", "N", "Hf", "Hf", "Hf", "Hf", "Hf", "Hf", "V", "V", "V", "V", "V", "V", "V", "V", "V", "V", "V", "V", "V", "V", "V", "V", "V", "V", "V", "V", "V", "V", "V", "V", "V", "V", "V", "V", "V", "V", "V", "V", "V", "V", "V", "V", "V", "V", "V", "V"], "positions_angstrom": [[-1.596, 4.788, 5.5], [-1.596, 7.981, 5.5], [-1.596, 11.174, 5.5], [-4.789, 7.981, 5.5], [1.596, 4.788, 5.5], [1.596, 7.981, 5.5], [0.0, 9.578, 5.663], [-3.192, 6.385, 5.663], [-3.192, 9.578, 5.663], [-3.192, 12.77, 5.663], [0.0, 3.192, 5.663], [0.0, 6.385, 5.663], [-3.193, 3.193, 7.816], [-3.193, 6.385, 7.816], [-3.193, 9.578, 7.816], [0.0, 0.0, 7.816], [0.0, 3.193, 7.816], [0.0, 6.385, 7.816], [-1.596, 4.789, 7.816], [-1.596, 7.982, 7.816], [-4.789, 4.789, 7.816], [-4.789, 7.982, 7.816], [1.596, 4.789, 7.816], [-1.596, 1.596, 7.816], [-1.598, 4.791, 10.073], [-1.598, 7.988, 10.15], [-4.79, 4.79, 10.14], [-4.791, 7.976, 10.13], [1.592, 4.782, 10.109], [-1.6, 1.593, 10.133], [-3.196, 3.196, 10.058], [-3.198, 6.399, 10.061], [-3.192, 9.575, 10.071], [-0.006, -0.007, 10.068], [0.003, 3.178, 10.059], [0.002, 6.392, 10.057], [0.022, 9.605, 12.293], [-3.187, 6.408, 12.248], [-3.203, 9.57, 12.275], [3.169, 6.374, 12.27], [-0.01, 3.154, 12.247], [-0.019, 6.376, 12.253], [-1.582, 4.792, 12.303], [-1.554, 8.019, 12.472], [-1.598, 11.168, 12.444], [-4.81, 7.974, 12.433], [1.578, 4.774, 12.398], [1.575, 7.973, 12.44], [-3.251, 16.051, 14.347], [-3.321, 12.672, 14.35], [-3.422, 9.65, 14.36], [-1.587, 14.206, 15.253], [-5.957, 16.375, 14.43], [-5.244, 14.095, 15.186], [-6.558, 12.372, 14.322], [-1.599, 11.165, 15.208], [-8.0, 14.606, 15.24], [-6.224, 19.111, 14.294], [-2.046, 15.957, 16.922], [-2.392, 13.169, 17.129], [-2.737, 10.617, 17.054], [-3.02, 8.148, 17.098], [-4.245, 17.244, 16.705], [-4.355, 14.746, 17.07], [-4.888, 12.01, 16.7], [-6.435, 18.436, 16.939], [-6.738, 15.872, 17.0], [-7.025, 13.289, 17.035], [-3.25, 15.224, 19.091], [-3.569, 12.67, 19.091], [-3.888, 10.116, 19.091], [-1.015, 13.947, 19.091], [-5.485, 16.501, 19.091], [-5.804, 13.947, 19.091], [-6.123, 11.393, 19.091], [-1.334, 11.393, 19.091], [-8.039, 15.224, 19.091], [-5.166, 19.056, 19.091], [-1.973, 15.863, 21.195], [-2.292, 13.309, 21.195], [-2.611, 10.755, 21.195], [-2.931, 8.201, 21.195], [-4.208, 17.14, 21.195], [-4.527, 14.586, 21.195], [-4.846, 12.032, 21.195], [-6.443, 18.417, 21.195], [-6.762, 15.863, 21.195], [-7.081, 13.309, 21.195]]}, "notes_on_the_results": {"warnings": ["The first layer's atoms have moved sideways against one another by 0.7 Å in rms, so that layer has turned or rearranged under the rest of the film, and the results are for that structure. In PET-MAD this placing takes 2.80 J/m² to part, against a median of 2.77 for all 16."]}, "run_times": ["search of a film's placings with PET-MAD (88 atoms): 98 s on 16 vCPUs (AMD EPYC).", "r²SCAN+rVV10 relaxation of a slab, 5 runs (40 to 88 atoms): 46 to 1,254 s each on 16 vCPUs (AMD EPYC, Intel Xeon)."]}